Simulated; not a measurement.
{"material": "Si₀.₉₃₇₅Sn₀.₀₆₂₅/Si₀.₈₁₂₅Ge₀.₁₈₇₅ on Si(001)", "family": "junctions of silicon, germanium and tin", "design": {"substrate": "Si", "face": "001", "first": "Si0.9375Sn0.0625", "second": "Si0.8125Ge0.1875"}, "junction": "Si₀.₉₃₇₅Sn₀.₀₆₂₅/Si₀.₈₁₂₅Ge₀.₁₈₇₅ on Si(001)", "substrate": "Si", "face": "001", "method": "VASP. Each layer is strained to the substrate's lattice and relaxed in r²SCAN+rVV10. Its band edges are HSE06's, plus the shift that spin–orbit coupling gives the valence edge in r²SCAN. A superlattice of the two, relaxed in r²SCAN, lines them up. An alloy's conduction edge is the centre of its lowest unfolded valley. Its valence edge comes from the centre of its cell's three top levels, split again by the standard three-band formula, with its parents' calculated splitting under this strain and the cell's own strength of spin–orbit coupling.", "check_against_measurements": {"summary": "Against 19 measured junctions on (001), the barrier for holes missed by 0.10 eV on average, which passed narrowly. Most were measured by only one laboratory each, 17 have pure silicon as one side, and only three differ in tin, by up to 10%. The four barriers for electrons all join silicon to alloys with at most 35% germanium, so those in germanium-rich or tin alloys are unchecked, as are junctions of germanium with its tin alloys, the (110) face and the gaps.", "properties": {"barrier for holes": {"bar": "met", "least_change_taken_as_resolved": "0.2 eV"}, "barrier for electrons": {"bar": "missed, with only four measured junctions against the six needed, though those were 0.05 eV off on average", "least_change_taken_as_resolved": "0.2 eV"}}}, "limits": "The atoms are at rest and the interfaces abrupt. Each layer is taken as coherent and uniform, whether or not it could be grown so. This method's gaps are mostly too small, by up to about 0.3 eV in cubic III–V compounds, 0.5 in cubic II–VI ones and 0.9 in ZnO, so it can close a narrow gap that is really open. Against the centre of the top levels in cells of 256 atoms, in r²SCAN without spin–orbit coupling, an alloy's valence edge was mostly within 0.04 eV, but up to 0.12 too low in alloys of very unlike anions, whose highest, partly localised level lay up to 0.18 above it. The small cell also mixes the valleys, so the conduction edge can lie 0.3 eV above the cell's lowest level, and is then uncertain by about 0.1.", "definition": "A barrier is the step in energy that a carrier meets in passing from the first layer into the second, as the mean of the superlattice's two interfaces. For electrons it is the second layer's conduction edge less the first's, and for holes the first layer's valence edge less the second's.", "barriers_eV": {"HSE06": {"electrons": 0.076, "holes": 0.049}, "HSE06 with spin–orbit coupling": {"electrons": 0.076, "holes": 0.059}}, "alignment_as_calculated": "of type I, with both carriers in the first layer, though its smaller barrier is near enough to zero for the method's error to change the type", "first_layer": {"material": "Si0.9375Sn0.0625", "cell": "one special quasirandom structure of 32 atoms", "unstrained_a_by_Vegards_law_A": 5.5, "mean_strain_in_plane_percent": -1.24, "strain_along_growth_axis_percent": 0.89, "mean_tensile_stress_in_plane_GPa": -2.2, "mean_bond_lengths_A": {"Si–Si": 2.35, "Si–Sn": 2.513}, "band_gap_eV": {"HSE06": 0.889, "HSE06 with spin–orbit coupling": 0.846}, "HSE06_valleys_above_conduction_edge_eV": {"Δ": [0.0, 0.0, 0.15], "X": [0.14, 0.12, 0.23], "L": [1.04, 1.06, 1.06, 1.04], "Γ": [2.07]}, "splitting_of_top_two_valence_bands_from_its_parents_under_this_strain_eV": 0.062, "small_cells_own_highest_level_above_the_valence_edge_eV": 0.03, "structure_before_relaxing": {"cell_A": [[7.682, 0.0, 0.0], [0.0, 7.682, 0.0], [0.0, 0.0, 11.129]], "symbols": ["Si", "Si", "Si", "Si", "Si", "Si", "Si", "Si", "Si", "Si", "Si", "Si", "Si", "Si", "Si", "Si", "Si", "Si", "Si", "Si", "Si", "Sn", "Si", "Si", "Si", "Si", "Si", "Si", "Si", "Si", "Si", "Sn"], "positions_A": [[0.0, 0.0, 0.696], [1.92, 0.0, 2.087], [1.92, 1.92, 3.478], [0.0, 1.92, 4.869], [0.0, 0.0, 6.26], [1.92, 0.0, 7.651], [1.92, 1.92, 9.043], [0.0, 1.92, 10.434], [0.0, 3.841, 0.696], [1.92, 3.841, 2.087], [1.92, 5.762, 3.478], [0.0, 5.762, 4.869], [0.0, 3.841, 6.26], [1.92, 3.841, 7.651], [1.92, 5.762, 9.043], [0.0, 5.762, 10.434], [3.841, 0.0, 0.696], [5.762, 0.0, 2.087], [5.762, 1.92, 3.478], [3.841, 1.92, 4.869], [3.841, 0.0, 6.26], [5.762, 0.0, 7.651], [5.762, 1.92, 9.043], [3.841, 1.92, 10.434], [3.841, 3.841, 0.696], [5.762, 3.841, 2.087], [5.762, 5.762, 3.478], [3.841, 5.762, 4.869], [3.841, 3.841, 6.26], [5.762, 3.841, 7.651], [5.762, 5.762, 9.043], [3.841, 5.762, 10.434]]}, "structure_after_relaxing": {"cell_A": [[7.682, 0.0, 0.0], [0.0, 7.682, 0.0], [0.0, 0.0, 11.097]], "symbols": ["Si", "Si", "Si", "Si", "Si", "Si", "Si", "Si", "Si", "Si", "Si", "Si", "Si", "Si", "Si", "Si", "Si", "Si", "Si", "Si", "Si", "Sn", "Si", "Si", "Si", "Si", "Si", "Si", "Si", "Si", "Si", "Sn"], "positions_A": [[0.002, 0.002, 0.692], [1.902, 0.019, 2.108], [1.901, 1.94, 3.468], [0.016, 1.938, 4.826], [0.109, 0.015, 6.114], [1.897, 0.024, 7.591], [1.916, 1.925, 9.017], [0.019, 1.939, 10.433], [0.024, 3.839, 0.718], [1.903, 3.825, 2.11], [1.92, 5.743, 3.444], [0.017, 5.739, 4.826], [0.002, 3.817, 6.218], [1.902, 3.822, 7.6], [1.808, 5.765, 8.906], [0.031, 5.742, 10.426], [3.842, 0.115, 0.794], [5.782, 0.019, 2.108], [5.78, 1.921, 3.492], [3.822, 1.939, 4.828], [3.726, -0.001, 6.142], [5.775, 0.021, 7.607], [5.758, 2.033, 9.127], [3.817, 1.944, 10.442], [3.826, 3.732, 0.822], [5.784, 3.824, 2.11], [5.761, 5.762, 3.468], [3.822, 5.741, 4.828], [3.839, 3.839, 6.244], [5.781, 3.81, 7.608], [5.885, 5.638, 9.017], [3.82, 5.748, 10.427]]}}, "second_layer": {"material": "Si0.8125Ge0.1875", "cell": "one special quasirandom structure of 32 atoms", "unstrained_a_by_Vegards_law_A": 5.473, "mean_strain_in_plane_percent": -0.75, "strain_along_growth_axis_percent": 0.39, "mean_tensile_stress_in_plane_GPa": -1.2, "mean_bond_lengths_A": {"Ge–Ge": 2.424, "Si–Ge": 2.381, "Si–Si": 2.349}, "band_gap_eV": {"HSE06": 1.014, "HSE06 with spin–orbit coupling": 0.98}, "HSE06_valleys_above_conduction_edge_eV": {"Δ": [0.0, 0.0, 0.09], "X": [0.09, 0.09, 0.2], "L": [0.93, 0.92, 0.92, 0.93], "Γ": [2.13]}, "splitting_of_top_two_valence_bands_from_its_parents_under_this_strain_eV": 0.043, "small_cells_own_highest_level_above_the_valence_edge_eV": -0.001, "structure_before_relaxing": {"cell_A": [[7.682, 0.0, 0.0], [0.0, 7.682, 0.0], [0.0, 0.0, 11.024]], "symbols": ["Si", "Si", "Si", "Si", "Si", "Si", "Ge", "Si", "Si", "Ge", "Si", "Si", "Si", "Si", "Si", "Si", "Si", "Ge", "Ge", "Si", "Si", "Si", "Si", "Ge", "Si", "Si", "Si", "Si", "Si", "Si", "Si", "Ge"], "positions_A": [[0.0, 0.0, 0.689], [1.92, 0.0, 2.067], [1.92, 1.92, 3.445], [0.0, 1.92, 4.823], [0.0, 0.0, 6.201], [1.92, 0.0, 7.579], [1.92, 1.92, 8.957], [0.0, 1.92, 10.335], [0.0, 3.841, 0.689], [1.92, 3.841, 2.067], [1.92, 5.762, 3.445], [0.0, 5.762, 4.823], [0.0, 3.841, 6.201], [1.92, 3.841, 7.579], [1.92, 5.762, 8.957], [0.0, 5.762, 10.335], [3.841, 0.0, 0.689], [5.762, 0.0, 2.067], [5.762, 1.92, 3.445], [3.841, 1.92, 4.823], [3.841, 0.0, 6.201], [5.762, 0.0, 7.579], [5.762, 1.92, 8.957], [3.841, 1.92, 10.335], [3.841, 3.841, 0.689], [5.762, 3.841, 2.067], [5.762, 5.762, 3.445], [3.841, 5.762, 4.823], [3.841, 3.841, 6.201], [5.762, 3.841, 7.579], [5.762, 5.762, 8.957], [3.841, 5.762, 10.335]]}, "structure_after_relaxing": {"cell_A": [[7.682, 0.0, 0.0], [0.0, 7.682, 0.0], [0.0, 0.0, 10.989]], "symbols": ["Si", "Si", "Si", "Si", "Si", "Si", "Ge", "Si", "Si", "Ge", "Si", "Si", "Si", "Si", "Si", "Si", "Si", "Ge", "Ge", "Si", "Si", "Si", "Si", "Ge", "Si", "Si", "Si", "Si", "Si", "Si", "Si", "Ge"], "positions_A": [[0.023, -0.006, 0.666], [1.912, -0.001, 2.071], [1.917, 1.897, 3.459], [0.024, 1.92, 4.837], [-0.003, -0.007, 6.176], [1.914, -0.027, 7.531], [1.896, 1.924, 8.904], [-0.024, 1.921, 10.311], [-0.022, 3.849, 0.667], [1.914, 3.841, 2.072], [1.917, 5.784, 3.458], [-0.003, 5.761, 4.811], [0.004, 3.847, 6.176], [1.914, 3.869, 7.531], [1.896, 5.758, 8.904], [0.003, 5.762, 10.286], [3.817, -0.007, 0.707], [5.768, -0.029, 2.054], [5.764, 1.945, 3.459], [3.817, 1.92, 4.838], [3.845, -0.008, 6.187], [5.769, -0.0, 7.546], [5.786, 1.917, 8.906], [3.867, 1.921, 10.315], [3.863, 3.85, 0.707], [5.769, 3.869, 2.056], [5.765, 5.739, 3.458], [3.844, 5.761, 4.812], [3.838, 3.848, 6.187], [5.769, 3.841, 7.546], [5.785, 5.765, 8.905], [3.837, 5.762, 10.286]]}}, "superlattice_before_relaxing": {"cell_A": [[7.682, 0.0, 0.0], [0.0, 7.682, 0.0], [0.0, 0.0, 33.13]], "symbols": ["Si", "Si", "Si", "Si", "Si", "Si", "Si", "Si", "Si", "Si", "Si", "Si", "Si", "Si", "Si", "Si", "Si", "Si", "Si", "Si", "Si", "Sn", "Si", "Si", "Si", "Si", "Si", "Si", "Si", "Si", "Si", "Sn", "Si", "Si", "Si", "Si", "Si", "Si", "Si", "Si", "Si", "Si", "Si", "Si", "Si", "Si", "Si", "Si", "Si", "Si", "Si", "Si", "Si", "Si", "Ge", "Si", "Si", "Ge", "Si", "Si", "Si", "Si", "Si", "Si", "Si", "Ge", "Ge", "Si", "Si", "Si", "Si", "Ge", "Si", "Si", "Si", "Si", "Si", "Si", "Si", "Ge", "Si", "Si", "Si", "Si", "Si", "Ge", "Si", "Si", "Si", "Ge", "Ge", "Si", "Si", "Si", "Si", "Si"], "positions_A": [[0.002, 0.002, 0.692], [1.902, 0.019, 2.108], [1.901, 1.94, 3.468], [0.016, 1.938, 4.826], [0.109, 0.015, 6.114], [1.897, 0.024, 7.591], [1.916, 1.925, 9.017], [0.019, 1.939, 10.433], [0.024, 3.839, 0.718], [1.903, 3.825, 2.11], [1.92, 5.743, 3.444], [0.017, 5.739, 4.826], [0.002, 3.817, 6.218], [1.902, 3.822, 7.6], [1.808, 5.765, 8.906], [0.031, 5.742, 10.426], [3.842, 0.115, 0.794], [5.782, 0.019, 2.108], [5.78, 1.921, 3.492], [3.822, 1.939, 4.828], [3.726, 7.681, 6.142], [5.775, 0.021, 7.607], [5.758, 2.033, 9.127], [3.817, 1.944, 10.442], [3.826, 3.732, 0.822], [5.784, 3.824, 2.11], [5.761, 5.762, 3.468], [3.822, 5.741, 4.828], [3.839, 3.839, 6.244], [5.781, 3.81, 7.608], [5.885, 5.638, 9.017], [3.82, 5.748, 10.427], [0.002, 0.002, 11.789], [1.902, 0.019, 13.205], [1.901, 1.94, 14.565], [0.016, 1.938, 15.923], [0.024, 3.839, 11.815], [1.903, 3.825, 13.208], [1.92, 5.743, 14.541], [0.017, 5.739, 15.924], [3.842, 0.115, 11.892], [5.782, 0.019, 13.205], [5.78, 1.921, 14.59], [3.822, 1.939, 15.925], [3.826, 3.732, 11.92], [5.784, 3.824, 13.207], [5.761, 5.762, 14.565], [3.822, 5.741, 15.926], [0.023, 7.676, 17.313], [1.912, 7.681, 18.718], [1.917, 1.897, 20.105], [0.024, 1.92, 21.483], [7.679, 7.675, 22.822], [1.914, 7.655, 24.177], [1.896, 1.924, 25.55], [7.658, 1.921, 26.958], [7.66, 3.849, 17.313], [1.914, 3.841, 18.718], [1.917, 5.784, 20.104], [7.679, 5.761, 21.458], [0.004, 3.847, 22.822], [1.914, 3.869, 24.177], [1.896, 5.758, 25.55], [0.003, 5.762, 26.932], [3.817, 7.675, 17.353], [5.768, 7.653, 18.701], [5.764, 1.945, 20.106], [3.817, 1.92, 21.484], [3.845, 7.674, 22.833], [5.769, 7.682, 24.193], [5.786, 1.917, 25.552], [3.867, 1.921, 26.961], [3.863, 3.85, 17.353], [5.769, 3.869, 18.702], [5.765, 5.739, 20.104], [3.844, 5.761, 21.458], [3.838, 3.848, 22.833], [5.769, 3.841, 24.192], [5.785, 5.765, 25.551], [3.837, 5.762, 26.932], [0.023, 7.676, 28.302], [1.912, 7.681, 29.707], [1.917, 1.897, 31.094], [0.024, 1.92, 32.472], [7.66, 3.849, 28.302], [1.914, 3.841, 29.707], [1.917, 5.784, 31.093], [7.679, 5.761, 32.447], [3.817, 7.675, 28.342], [5.768, 7.653, 29.69], [5.764, 1.945, 31.095], [3.817, 1.92, 32.473], [3.863, 3.85, 28.342], [5.769, 3.869, 29.691], [5.765, 5.739, 31.093], [3.844, 5.761, 32.447]]}, "superlattice_after_relaxing": {"cell_A": [[7.682, 0.0, 0.0], [0.0, 7.682, 0.0], [0.0, 0.0, 33.13]], "symbols": ["Si", "Si", "Si", "Si", "Si", "Si", "Si", "Si", "Si", "Si", "Si", "Si", "Si", "Si", "Si", "Si", "Si", "Si", "Si", "Si", "Si", "Sn", "Si", "Si", "Si", "Si", "Si", "Si", "Si", "Si", "Si", "Sn", "Si", "Si", "Si", "Si", "Si", "Si", "Si", "Si", "Si", "Si", "Si", "Si", "Si", "Si", "Si", "Si", "Si", "Si", "Si", "Si", "Si", "Si", "Ge", "Si", "Si", "Ge", "Si", "Si", "Si", "Si", "Si", "Si", "Si", "Ge", "Ge", "Si", "Si", "Si", "Si", "Ge", "Si", "Si", "Si", "Si", "Si", "Si", "Si", "Ge", "Si", "Si", "Si", "Si", "Si", "Ge", "Si", "Si", "Si", "Ge", "Ge", "Si", "Si", "Si", "Si", "Si"], "positions_A": [[-0.003, -0.007, 0.746], [1.927, -0.013, 2.101], [1.935, 1.949, 3.413], [0.02, 1.944, 4.762], [0.108, 0.03, 6.087], [1.89, 0.029, 7.583], [1.915, 1.927, 9.016], [0.023, 1.945, 10.436], [-0.003, 3.845, 0.723], [1.927, 3.85, 2.052], [1.922, 5.729, 3.448], [0.017, 5.734, 4.827], [0.002, 3.803, 6.2], [1.897, 3.818, 7.595], [1.804, 5.765, 8.898], [0.036, 5.738, 10.429], [3.842, -0.012, 0.727], [5.753, -0.007, 2.106], [5.744, 1.923, 3.457], [3.817, 1.943, 4.826], [3.723, 7.683, 6.14], [5.779, 0.027, 7.603], [5.759, 2.037, 9.134], [3.813, 1.951, 10.447], [3.842, 3.849, 0.703], [5.752, 3.845, 2.09], [5.756, 5.756, 3.481], [3.819, 5.735, 4.837], [3.838, 3.836, 6.249], [5.785, 3.805, 7.604], [5.888, 5.636, 9.016], [3.815, 5.745, 10.432], [0.006, 0.004, 11.783], [1.898, 0.028, 13.208], [1.889, 1.914, 14.62], [-0.003, 1.917, 15.997], [0.035, 3.839, 11.831], [1.897, 3.818, 13.26], [1.919, 5.772, 14.562], [0.003, 5.77, 15.93], [3.84, 0.122, 11.893], [5.789, 0.025, 13.196], [5.797, 1.915, 14.598], [3.847, 1.917, 15.934], [3.815, 3.73, 11.944], [5.79, 3.822, 13.214], [5.766, 5.772, 14.551], [3.841, 5.769, 15.92], [0.026, 7.667, 17.324], [1.93, 7.677, 18.703], [1.926, 1.899, 20.088], [0.026, 1.921, 21.465], [7.679, 7.675, 22.81], [1.912, 7.654, 24.175], [1.893, 1.925, 25.555], [7.658, 1.921, 26.969], [7.663, 3.86, 17.312], [1.929, 3.848, 18.698], [1.931, 5.784, 20.096], [7.678, 5.761, 21.438], [0.004, 3.848, 22.812], [1.912, 3.869, 24.175], [1.895, 5.757, 25.553], [0.004, 5.761, 26.941], [3.818, 7.679, 17.296], [5.755, 7.653, 18.684], [5.758, 1.949, 20.09], [3.817, 1.921, 21.481], [3.847, 7.676, 22.834], [5.772, 7.682, 24.193], [5.788, 1.917, 25.558], [3.867, 1.921, 26.972], [3.862, 3.848, 17.285], [5.755, 3.871, 18.675], [5.753, 5.737, 20.088], [3.847, 5.76, 21.462], [3.839, 3.847, 22.835], [5.772, 3.841, 24.193], [5.787, 5.765, 25.555], [3.837, 5.761, 26.942], [0.024, 7.675, 28.313], [1.909, 7.681, 29.728], [1.912, 1.893, 31.126], [0.019, 1.913, 32.514], [7.659, 3.849, 28.318], [1.91, 3.839, 29.733], [1.911, 5.786, 31.12], [7.679, 5.765, 32.492], [3.815, 7.673, 28.359], [5.771, 7.649, 29.706], [5.767, 1.939, 31.118], [3.82, 1.913, 32.498], [3.864, 3.85, 28.363], [5.772, 3.87, 29.717], [5.77, 5.742, 31.122], [3.842, 5.766, 32.469]]}, "run_times": ["r²SCAN+rVV10 relaxation of a strained layer in VASP, 2 runs (32 atoms): 824 to 880 s each on 16 vCPUs (Intel Xeon).", "r²SCAN and HSE06 levels of a strained layer in VASP, 2 runs (32 atoms): 352 to 629 s each on 16 vCPUs (AMD EPYC, Intel Xeon).", "r²SCAN levels of a strained layer, without and with spin–orbit coupling, in VASP, 2 runs (32 atoms): 290 to 395 s each on 16 vCPUs (Intel Xeon).", "r²SCAN relaxation of the superlattice in VASP (96 atoms): 690 s on 60 vCPUs (AMD EPYC)."]}